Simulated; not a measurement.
{"formula": "Ti5MoPd4", "space_group": "P4/mmm", "property": "plasma frequency and Fermi velocity", "method": {"name": "r²SCAN", "program": "The DFT code and BoltzTraP2 26.3.1", "known_error": "In our tests on 28 metals, its plasma frequencies missed the measured ones by 13% in the median and were mostly too high, most of all in the magnets Fe and FeSn, at 1.7 and 2.6 times the measured."}, "notes": ["BoltzTraP2 interpolated the bands from 5733 irreducible k-points. The sums over the Fermi surface are at 300 K, without spin–orbit coupling, averaged over magnetic domains. The plasma frequency is Drude's, unscreened. All electrons are taken to have one mean free path λ, which isn't calculated. Correlations that make electrons heavier are left out.", "These are the figures of the magnetic order that is given, and can change much with that order.", "The remaining notes are on the crystal's structure and ground state.", "r²SCAN can give a metal moments that are too large, or that the real one lacks, and can choose the wrong order."], "caution": "The crystal's structure or ground state is in some doubt; see the notes after the results.", "values": {"plasma_frequency_eV": 3.64, "rms_fermi_velocity_1e5_m_per_s": 2.99, "resistivity_times_mean_free_path_1e-16_ohm_m2": 12.0, "lowest_plasma_frequency_eV": 2.86, "highest_plasma_frequency_eV": 3.98, "resistivity_times_mean_free_path_along_best_axis_1e-16_ohm_m2": 10.2, "resistivity_times_mean_free_path_along_worst_axis_1e-16_ohm_m2": 18.7}, "structure": {"cell": {"a": 3.257, "c": 14.785}, "sites": [["Ti", "1a", 0, 0, 0], ["Ti", "2g", 0, 0, 0.1973], ["Ti", "2g", 0, 0, 0.4028], ["Mo", "1d", 0.5, 0.5, 0.5], ["Pd", "2h", 0.5, 0.5, 0.0981], ["Pd", "2h", 0.5, 0.5, 0.293]], "relaxed_in": "r²SCAN", "starting_structure": "a calculated one from the Alexandria database"}, "ground_state": {"method": "r²SCAN", "program": "dft", "energy_above_hull_meV_per_atom": 54, "magnetic_order": "antiferromagnetic"}, "notes_on_the_results": {"notes": ["The plasma frequency is 3.98 eV in the ab plane and 2.86 along c, with a root mean square of 3.64. On their own k-mesh, these sums have 0.89 states per eV and atom at the Fermi level.", "The resistivity times λ is 10.2 × 10⁻¹⁶ Ω m² in the ab plane and 18.7 along c, with a harmonic mean of 12.0.", "The remaining notes are on the crystal's structure and ground state.", "In its magnetic order, a distortion strains the crystal by up to 0.4%, which is averaged out in the structure that is given."]}, "run_times": {"this_property": ["r²SCAN single point with band energies, 43 runs (20 atoms, 288 k-points, spin-polarised): from 46 s (bands at 56 k-points) to 2.6 min (bands at 280 k-points) on 16 vCPUs, summing to 61 min.", "BoltzTraP2, band interpolation and Boltzmann transport, 5 runs (20 atoms, 36 bands): from 5 s (56 irreducible k-points) to 46 s (2,100 irreducible k-points) on 4 vCPUs (AMD EPYC), summing to 77 s.", "BoltzTraP2, band interpolation and Boltzmann transport (20 atoms, 36 bands, 5,733 irreducible k-points): 2.8 min on 32 vCPUs (AMD EPYC).", "Together these used 18 vCPU-hours."]}}